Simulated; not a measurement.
{"material": "amorphous Al₀.₇Si₀.₃O₁.₆₅ on monolayer WS₂", "family": "amorphous insulators on monolayer channels", "design": {"channel": "WS2", "host": "Al", "guest": "Si", "share": 0.3, "nitrogen": 0}, "what": "one periodic stack of amorphous Al₀.₇Si₀.₃O₁.₆₅ and monolayer WS₂, with two interfaces", "formula": "Al36W12H8O88S24Si15", "method": "A stack is periodic, with one perfect trigonal prismatic sheet of 12 formula units between the two faces of a film of the insulator. The film was melted and quenched alone by the learned potential PET-MAD, with every mass set to 25 u, and four hydrogens on each face, which extra anions balance (two H₂O in an oxide). Restraints kept it within 21 Å, the anions apart, and each hydrogen on an anion near its face. That potential, with D3's dispersion, laid the sheet on the film and set the stack's height. Then r²SCAN+rVV10 relaxed its atoms for up to about eight steps at Γ, and r²SCAN at one other k-point lined up the sheet and the film's middle by the potentials at their atoms. The insulator's edges are medians over 6 cells of the glass alone, which PET-MAD quenched and r²SCAN relaxed. They are from PBE0 with 1/ε∞ of exact exchange, in one snapshot of PET-MAD's zero-point and 300 K vibrations. The sheet is cut from the 2H crystal, as r²SCAN+rVV10 relaxes that. Its edges are the free sheet's in HSE06, each moved as spin–orbit coupling moves r²SCAN's. The code is our DFT code, but for the crystal, the spin–orbit shifts and the glass's ε∞, which are VASP's.", "check_against_measurements": {"summary": "This method failed its check, against 20 barriers for holes by photoemission on MoS₂ and WS₂ of one or more layers. A change of insulator was 1.31 eV off (root mean square), where 0.5 was allowed and predicting no change gives 1.28. The values were 1.0 eV off, and the worst, one each of TiO₂ and ZnO, 2.5 eV. Three changes of channel on silica were 0.95 eV off, against 0.57. Six conduction edges by internal photoemission were from 0.4 eV too low to 1.4 eV too high. These figures are from before hydrogen was tethered to the anions in the melt. The channel's gap, which the barrier for electrons subtracts, is unchecked, as are the density, the permittivity and the bonds.", "properties": {}}, "caveats": ["The barriers rest on the dipoles of the film's faces, which the potential and the assumed amount of hydrogen set, and the standard errors leave that out. The potential feels no long-range field, and nothing keeps a film unpolarised. So a stack's barriers are for the film's middle, between faces whose own can differ by 2 eV. An insulator that is grown on a sheet may meet it quite differently, and its screening of the sheet's gap isn't included.", "A stack has a gap if r²SCAN gives it over 0.3 eV at its one k-point. The others are averaged in, and the mean is unsound if they are the majority.", "By our own rule, a cell is partly crystallised if its cations' strongest Bragg peak is over half a perfect crystal's. Glassy ones have 0.15 to 0.4 of it, and some lie between.", "The hybrid's gaps of these glasses can miss those of real films by about 2 eV either way. Silica's is 9.9 eV against a measured 8.9 (Afanas'ev and Stesmans, 2000).", "The quick quench leaves defects in some films, such as molecules of water, or silicon with under four anions."], "against_photoemission": "This very pair wasn't compared. In the check's Al₂O₃ on monolayer WS₂, the barrier for holes is 0.32 eV above one group's measured value. This design may miss by another amount.", "this_stack": {"electron_barrier_ev": 1.504, "hole_barrier_ev": 4.274, "r2scan_gap_at_one_k_point_ev": 2.454}, "mean_of_all_stacks": {"electron_barrier_ev": 1.896, "hole_barrier_ev": 3.88, "percent_with_a_gap": 100.0}, "partly_crystallised": false, "strongest_bragg_peak_of_the_cations": 0.263, "closest_pair_across_without_hydrogen": {"atoms": "S–O", "angstrom": 2.94}, "hydrogens_on_no_anion": 0, "oxygens_with_two_or_more_hydrogens": 0, "silicons_with_under_four_anions": 0, "quench_ps": 13.8, "structure_from_learned_potential": {"lattice_angstrom": [[10.97, 0.0, 0.0], [-5.485, 9.5, 0.0], [0.0, 0.0, 26.003]], "sites_fractional": [["W", 0.1794, 0.6619, 0.0566], ["S", 0.8459, 0.3278, 0.9969], ["S", 0.845, 0.3272, 0.1164], ["W", 0.3462, 0.9947, 0.0564], ["S", 0.0117, 0.6605, 0.9964], ["S", 0.0125, 0.6628, 0.1163], ["W", 0.1801, 0.1617, 0.0559], ["S", 0.845, 0.8271, 0.9961], ["S", 0.8469, 0.8288, 0.1161], ["W", 0.3458, 0.4951, 0.0569], ["S", 0.0115, 0.1611, 0.996], ["S", 0.0112, 0.1607, 0.1145], ["W", 0.5124, 0.8279, 0.0568], ["S", 0.1797, 0.4954, 0.9964], ["S", 0.178, 0.4949, 0.1167], ["W", 0.5122, 0.3278, 0.0568], ["S", 0.1796, 0.9948, 0.9959], ["S", 0.1797, 0.9951, 0.1158], ["W", 0.6787, 0.6617, 0.0569], ["S", 0.347, 0.329, 0.9965], ["S", 0.3454, 0.3278, 0.1167], ["W", 0.844, 0.9932, 0.0558], ["S", 0.5124, 0.6613, 0.9967], ["S", 0.5125, 0.662, 0.1172], ["W", 0.6788, 0.1607, 0.0563], ["S", 0.3463, 0.8282, 0.9964], ["S", 0.346, 0.8286, 0.1168], ["W", 0.8459, 0.4944, 0.0569], ["S", 0.5126, 0.1618, 0.9967], ["S", 0.5128, 0.1615, 0.1167], ["W", 0.0127, 0.8284, 0.056], ["S", 0.6788, 0.4952, 0.9974], ["S", 0.6795, 0.4946, 0.117], ["W", 0.0123, 0.3289, 0.0562], ["S", 0.6781, 0.9945, 0.9961], ["S", 0.6796, 0.9953, 0.1166], ["Al", 0.1752, 0.8871, 0.251], ["Si", 0.8842, 0.3421, 0.7726], ["O", 0.5107, 0.0014, 0.7387], ["O", 0.7915, 0.1369, 0.883], ["O", 0.0313, 0.3813, 0.7978], ["O", 0.7864, 0.8978, 0.2308], ["Al", 0.6184, 0.0806, 0.5199], ["O", 0.4258, 0.2842, 0.4912], ["O", 0.3004, 0.345, 0.4105], ["O", 0.5289, 0.4258, 0.7302], ["Al", 0.2117, 0.4704, 0.7889], ["O", 0.8272, 0.426, 0.5992], ["O", 0.3921, 0.5014, 0.3237], ["O", 0.3587, 0.8418, 0.4022], ["Si", 0.6468, 0.8077, 0.7609], ["O", 0.5632, 0.1237, 0.8268], ["Si", 0.8447, 0.5113, 0.4702], ["Si", 0.5424, 0.2718, 0.4593], ["Al", 0.2249, 0.3055, 0.7008], ["O", 0.2155, 0.5544, 0.7276], ["O", 0.7051, 0.9153, 0.7079], ["O", 0.7891, 0.1661, 0.7676], ["Al", 0.715, 0.46, 0.3621], ["Al", 0.3817, 0.513, 0.4451], ["Al", 0.3867, 0.6368, 0.6976], ["O", 0.91, 0.6202, 0.5178], ["O", 0.7806, 0.0966, 0.2985], ["Al", 0.7079, 0.1744, 0.3384], ["O", 0.9803, 0.023, 0.3043], ["Al", 0.0739, 0.4347, 0.6853], ["O", 0.6034, 0.9193, 0.453], ["O", 0.1072, 0.552, 0.5315], ["O", 0.0343, 0.0554, 0.4101], ["O", 0.7953, 0.1706, 0.5024], ["O", 0.247, 0.5708, 0.4276], ["O", 0.5268, 0.0738, 0.3525], ["Al", 0.6853, 0.7941, 0.6476], ["O", 0.3419, 0.0233, 0.2619], ["O", 0.3118, 0.2315, 0.6668], ["Al", 0.8068, 0.7369, 0.5411], ["O", 0.6943, 0.1926, 0.6676], ["O", 0.3432, 0.4708, 0.6711], ["O", 0.1114, 0.855, 0.3175], ["Si", 0.2716, 0.0836, 0.637], ["Al", 0.7026, 0.0695, 0.8273], ["Si", 0.95, 0.9758, 0.2428], ["O", 0.903, 0.5867, 0.3216], ["O", 0.7888, 0.5374, 0.7017], ["O", 0.6249, 0.7829, 0.321], ["O", 0.29, 0.7808, 0.5963], ["Si", 0.6766, 0.5793, 0.7175], ["O", 0.5262, 0.1108, 0.4642], ["O", 0.4505, 0.2925, 0.3045], ["O", 0.095, 0.8982, 0.4802], ["Si", 0.0088, 0.7207, 0.3545], ["Al", 0.5169, 0.9874, 0.4147], ["O", 0.2987, 0.912, 0.8056], ["O", 0.2611, 0.6474, 0.3267], ["Al", 0.466, 0.4146, 0.6485], ["O", 0.5131, 0.3637, 0.829], ["Si", 0.2469, 0.6884, 0.3868], ["O", 0.6917, 0.3318, 0.9049], ["O", 0.8842, 0.4758, 0.2187], ["O", 0.1221, 0.9637, 0.6567], ["O", 0.0947, 0.5124, 0.6257], ["O", 0.4029, 0.6508, 0.5702], ["O", 0.2828, 0.3386, 0.7683], ["Al", 0.3267, 0.7368, 0.2571], ["O", 0.5874, 0.3459, 0.6344], ["Al", 0.6684, 0.3907, 0.566], ["Si", 0.5526, 0.626, 0.3412], ["Si", 0.4483, 0.8111, 0.5952], ["Si", 0.4271, 0.3223, 0.7767], ["Al", 0.0801, 0.9921, 0.3513], ["O", 0.1605, 0.2899, 0.3175], ["O", 0.9114, 0.4, 0.7119], ["Al", 0.68, 0.0668, 0.7144], ["Al", 0.3204, 0.3079, 0.3438], ["O", 0.676, 0.556, 0.5562], ["O", 0.777, 0.1896, 0.4002], ["Si", 0.9835, 0.8359, 0.6306], ["Al", 0.9802, 0.1991, 0.2944], ["O", 0.6748, 0.9052, 0.8098], ["O", 0.3893, 0.1606, 0.7639], ["O", 0.5624, 0.9506, 0.5677], ["Al", 0.1423, 0.2148, 0.4425], ["O", 0.0467, 0.918, 0.2221], ["O", 0.8156, 0.5591, 0.4168], ["O", 0.0308, 0.2879, 0.4455], ["O", 0.9675, 0.8852, 0.5698], ["Al", 0.8972, 0.4508, 0.2826], ["O", 0.5272, 0.6451, 0.403], ["Al", 0.6398, 0.3139, 0.8418], ["Al", 0.3046, 0.2926, 0.5338], ["O", 0.6779, 0.7698, 0.5783], ["O", 0.7848, 0.3885, 0.8006], ["Al", 0.2141, 0.4706, 0.302], ["Al", 0.2268, 0.6008, 0.5816], ["O", 0.998, 0.7024, 0.6182], ["Al", 0.9624, 0.8875, 0.4429], ["O", 0.9488, 0.8141, 0.3821], ["Al", 0.6635, 0.9059, 0.2725], ["O", 0.4155, 0.415, 0.5815], ["O", 0.1396, 0.1586, 0.5061], ["O", 0.6927, 0.3797, 0.4925], ["O", 0.0932, 0.673, 0.3929], ["O", 0.2577, 0.1152, 0.5757], ["O", 0.4977, 0.7805, 0.6516], ["Al", 0.12, 0.0013, 0.5322], ["O", 0.0086, 0.1513, 0.2284], ["Al", 0.1236, 0.463, 0.4778], ["O", 0.7193, 0.7068, 0.7581], ["O", 0.2781, 0.5532, 0.2399], ["Al", 0.7782, 0.3958, 0.6672], ["O", 0.853, 0.8221, 0.6607], ["O", 0.1826, 0.7404, 0.2332], ["O", 0.2632, 0.1171, 0.3539], ["Si", 0.8675, 0.2503, 0.4509], ["Al", 0.6254, 0.7725, 0.4549], ["Al", 0.9833, 0.5716, 0.5772], ["O", 0.5189, 0.6189, 0.4912], ["O", 0.6051, 0.6064, 0.6651], ["O", 0.3915, 0.0458, 0.6456], ["O", 0.7379, 0.338, 0.3179], ["Al", 0.556, 0.1643, 0.6265], ["O", 0.2582, 0.4199, 0.4992], ["O", 0.573, 0.3247, 0.4015], ["Al", 0.5307, 0.5944, 0.5576], ["O", 0.4836, 0.697, 0.7523], ["O", 0.5921, 0.1983, 0.5613], ["O", 0.0605, 0.2712, 0.69], ["O", 0.9319, 0.4261, 0.4597], ["Si", 0.4362, 0.0461, 0.7816], ["O", 0.7983, 0.8079, 0.4766], ["O", 0.4993, 0.8599, 0.2498], ["O", 0.0117, 0.3822, 0.2954], ["Al", 0.4016, 0.111, 0.3179], ["O", 0.6448, 0.5524, 0.3331], ["O", 0.3071, 0.5683, 0.8401], ["H", 0.9631, 0.5615, 0.2058], ["H", 0.9927, 0.1746, 0.1937], ["H", 0.2251, 0.5221, 0.2082], ["H", 0.5291, 0.3739, 0.2894], ["H", 0.3043, 0.8279, 0.8103], ["H", 0.7816, 0.2105, 0.8994], ["H", 0.2635, 0.5454, 0.8734], ["H", 0.7469, 0.4254, 0.9181]]}, "structure_after_r2scan": {"lattice_angstrom": [[10.97, 0.0, 0.0], [-5.485, 9.5, 0.0], [0.0, 0.0, 26.003]], "sites_fractional": [["W", 0.2046, 0.6327, 0.0584], ["S", 0.8712, 0.3, 0.9976], ["S", 0.8713, 0.2967, 0.1183], ["W", 0.372, 0.9655, 0.0581], ["S", 0.0372, 0.6318, 0.9983], ["S", 0.0378, 0.6326, 0.119], ["W", 0.206, 0.1319, 0.0576], ["S", 0.8706, 0.7975, 0.9979], ["S", 0.8716, 0.7998, 0.1187], ["W", 0.3717, 0.4653, 0.0584], ["S", 0.0381, 0.1317, 0.9972], ["S", 0.0382, 0.1305, 0.1167], ["W", 0.5378, 0.7988, 0.0582], ["S", 0.2053, 0.4663, 0.9979], ["S", 0.2037, 0.4648, 0.1182], ["W", 0.5377, 0.2984, 0.0586], ["S", 0.2049, 0.9646, 0.9975], ["S", 0.2064, 0.9658, 0.1182], ["W", 0.7044, 0.6331, 0.0591], ["S", 0.3726, 0.2994, 0.9977], ["S", 0.3708, 0.2981, 0.1188], ["W", 0.8702, 0.9644, 0.0575], ["S", 0.5383, 0.6321, 0.9982], ["S", 0.5369, 0.6325, 0.1192], ["W", 0.7045, 0.1319, 0.0576], ["S", 0.3712, 0.7985, 0.9978], ["S", 0.3717, 0.7991, 0.1187], ["W", 0.8711, 0.4652, 0.059], ["S", 0.5375, 0.1323, 0.9977], ["S", 0.5388, 0.1318, 0.1187], ["W", 0.038, 0.7991, 0.0584], ["S", 0.7044, 0.4676, 0.9996], ["S", 0.7037, 0.4655, 0.1192], ["W", 0.0374, 0.2984, 0.0574], ["S", 0.7036, 0.9646, 0.9973], ["S", 0.7048, 0.9659, 0.1182], ["Al", 0.186, 0.9211, 0.2483], ["Si", 0.8732, 0.338, 0.77], ["O", 0.4999, 0.9984, 0.737], ["O", 0.7916, 0.1382, 0.8792], ["O", 0.0194, 0.3757, 0.7955], ["O", 0.7882, 0.9159, 0.2333], ["Al", 0.6083, 0.0749, 0.5184], ["O", 0.4118, 0.2875, 0.4937], ["O", 0.294, 0.3611, 0.4113], ["O", 0.521, 0.4257, 0.7296], ["Al", 0.2, 0.4648, 0.7885], ["O", 0.8185, 0.4277, 0.5976], ["O", 0.3979, 0.5237, 0.3255], ["O", 0.3627, 0.8562, 0.4025], ["Si", 0.6387, 0.8055, 0.7601], ["O", 0.5546, 0.1196, 0.8254], ["Si", 0.8328, 0.5172, 0.4686], ["Si", 0.5281, 0.2766, 0.4616], ["Al", 0.2162, 0.3036, 0.7004], ["O", 0.2048, 0.5508, 0.7273], ["O", 0.6944, 0.9123, 0.7067], ["O", 0.7783, 0.1623, 0.765], ["Al", 0.6856, 0.4624, 0.3648], ["Al", 0.3719, 0.5273, 0.4462], ["Al", 0.3769, 0.6335, 0.6983], ["O", 0.8986, 0.6271, 0.5161], ["O", 0.7849, 0.1203, 0.3006], ["Al", 0.7072, 0.1926, 0.3403], ["O", 0.9867, 0.0491, 0.3039], ["Al", 0.0653, 0.4338, 0.6833], ["O", 0.5884, 0.9309, 0.4637], ["O", 0.0965, 0.5609, 0.5298], ["O", 0.0308, 0.0669, 0.4096], ["O", 0.7896, 0.1774, 0.505], ["O", 0.2367, 0.5835, 0.4269], ["O", 0.5244, 0.0908, 0.3523], ["Al", 0.677, 0.7938, 0.6471], ["O", 0.3479, 0.0664, 0.2593], ["O", 0.3048, 0.2313, 0.6668], ["Al", 0.8007, 0.7381, 0.5399], ["O", 0.684, 0.1882, 0.665], ["O", 0.3362, 0.4694, 0.6719], ["O", 0.1274, 0.8887, 0.3165], ["Si", 0.2628, 0.0844, 0.6362], ["Al", 0.6954, 0.0679, 0.8255], ["Si", 0.953, 0.0016, 0.2424], ["O", 0.9245, 0.6249, 0.3077], ["O", 0.779, 0.5344, 0.6996], ["O", 0.6258, 0.8123, 0.3252], ["O", 0.2783, 0.7819, 0.5953], ["Si", 0.6691, 0.5783, 0.7163], ["O", 0.516, 0.1191, 0.4644], ["O", 0.4727, 0.3228, 0.31], ["O", 0.0852, 0.9074, 0.4791], ["Si", 0.0153, 0.7438, 0.3474], ["Al", 0.5189, 0.0047, 0.4153], ["O", 0.2867, 0.9133, 0.8038], ["O", 0.267, 0.6689, 0.3261], ["Al", 0.4579, 0.4129, 0.6485], ["O", 0.5058, 0.3608, 0.8287], ["Si", 0.2454, 0.7056, 0.3858], ["O", 0.6937, 0.3251, 0.9027], ["O", 0.8436, 0.4252, 0.2217], ["O", 0.1137, 0.9647, 0.6567], ["O", 0.0887, 0.5124, 0.6235], ["O", 0.398, 0.6601, 0.5691], ["O", 0.274, 0.3362, 0.7679], ["Al", 0.3323, 0.7597, 0.2563], ["O", 0.5769, 0.3418, 0.6329], ["Al", 0.6581, 0.3917, 0.5656], ["Si", 0.5543, 0.654, 0.3447], ["Si", 0.4372, 0.815, 0.5974], ["Si", 0.4198, 0.3214, 0.7764], ["Al", 0.0837, 0.0133, 0.3507], ["O", 0.1698, 0.3123, 0.3149], ["O", 0.9013, 0.3963, 0.7093], ["Al", 0.6682, 0.0634, 0.7124], ["Al", 0.3259, 0.3314, 0.3451], ["O", 0.6673, 0.5588, 0.5571], ["O", 0.7541, 0.1795, 0.4044], ["Si", 0.9754, 0.8382, 0.63], ["Al", 0.9852, 0.2234, 0.2953], ["O", 0.6679, 0.9037, 0.8087], ["O", 0.3833, 0.1608, 0.7624], ["O", 0.5538, 0.9643, 0.575], ["Al", 0.136, 0.2258, 0.4426], ["O", 0.0548, 0.9511, 0.2211], ["O", 0.807, 0.5634, 0.4146], ["O", 0.0205, 0.2952, 0.4439], ["O", 0.9588, 0.8881, 0.5694], ["Al", 0.897, 0.466, 0.284], ["O", 0.5157, 0.6707, 0.4053], ["Al", 0.6323, 0.31, 0.841], ["Al", 0.2918, 0.2994, 0.5352], ["O", 0.671, 0.7747, 0.5778], ["O", 0.7727, 0.3838, 0.7976], ["Al", 0.2193, 0.4926, 0.3021], ["Al", 0.219, 0.6035, 0.5788], ["O", 0.9898, 0.7047, 0.6173], ["Al", 0.9544, 0.8939, 0.44], ["O", 0.9496, 0.8289, 0.378], ["Al", 0.6675, 0.9299, 0.2743], ["O", 0.4053, 0.4203, 0.5821], ["O", 0.1278, 0.1678, 0.5065], ["O", 0.6815, 0.3873, 0.4917], ["O", 0.0919, 0.6921, 0.3886], ["O", 0.2449, 0.119, 0.5757], ["O", 0.4831, 0.7769, 0.6528], ["Al", 0.1082, 0.0086, 0.5315], ["O", 0.0012, 0.1758, 0.2283], ["Al", 0.1116, 0.4724, 0.4759], ["O", 0.7128, 0.7061, 0.7568], ["O", 0.285, 0.5767, 0.2406], ["Al", 0.7652, 0.3911, 0.6651], ["O", 0.8445, 0.8223, 0.6604], ["O", 0.1969, 0.7756, 0.2321], ["O", 0.2667, 0.1419, 0.355], ["Si", 0.8566, 0.2538, 0.4526], ["Al", 0.6159, 0.7844, 0.4594], ["Al", 0.9741, 0.5742, 0.5764], ["O", 0.5125, 0.6225, 0.4919], ["O", 0.5969, 0.606, 0.6641], ["O", 0.3815, 0.0445, 0.6431], ["O", 0.7504, 0.3654, 0.3276], ["Al", 0.5469, 0.1536, 0.6219], ["O", 0.2461, 0.4312, 0.4997], ["O", 0.5495, 0.3318, 0.4039], ["Al", 0.5235, 0.5985, 0.5585], ["O", 0.4753, 0.6939, 0.7525], ["O", 0.5838, 0.2013, 0.5578], ["O", 0.0534, 0.2709, 0.6872], ["O", 0.9188, 0.43, 0.459], ["Si", 0.4274, 0.0444, 0.7804], ["O", 0.7908, 0.8154, 0.4755], ["O", 0.5044, 0.8847, 0.2513], ["O", 0.0181, 0.4055, 0.2986], ["Al", 0.4014, 0.1309, 0.319], ["O", 0.6552, 0.5898, 0.3404], ["O", 0.294, 0.5599, 0.8401], ["H", 0.8834, 0.4977, 0.1961], ["H", 0.9765, 0.2003, 0.1956], ["H", 0.2448, 0.5395, 0.2072], ["H", 0.4958, 0.3597, 0.2753], ["H", 0.2864, 0.8264, 0.8093], ["H", 0.7786, 0.2081, 0.8971], ["H", 0.2535, 0.535, 0.8738], ["H", 0.7605, 0.4183, 0.9142]]}, "definitions": "The barrier for holes is the channel's valence edge less the insulator's, and that for electrons is the insulator's conduction edge less the channel's. By our own rule, the glass's valence edge passes over one filled level for every 20 anions, which in oxides usually puts it 0.2 to 0.7 eV under the highest, and with nitrogen can put it further. Its conduction edge passes over up to as many empty levels that are spread over fewer than ten atoms.", "run_times": ["r²SCAN and HSE06 on the channel in our DFT code, 2 runs (3 to 12 atoms): 22 to 28 s each on 16 vCPUs (AMD EPYC, Intel Xeon).", "melt, quench and vibrations of the glass with PET-MAD, 6 runs (122 atoms): 1,939 to 2,261 s each on 4 vCPUs (AMD EPYC, Intel Xeon).", "r²SCAN relaxation of the glass in our DFT code, 6 runs (122 atoms): 97 to 336 s each on 16 vCPUs (AMD EPYC, Intel Xeon).", "levels of the glass in our DFT code, once with HSE06 and twice with dielectric-dependent PBE0, 6 runs (122 atoms): 254 to 381 s each on 16 vCPUs (Intel Xeon).", "melt and quench of the film with PET-MAD, 16 runs (147 atoms): 2,359 to 2,968 s each on 4 vCPUs (AMD EPYC).", "relaxation of the sheet on the film with PET-MAD and D3, 16 runs (183 atoms): 228 to 1,044 s each on 4 vCPUs (AMD EPYC, Intel Xeon).", "r²SCAN+rVV10 relaxation of the stack in our DFT code, 16 runs (183 atoms): 60 to 140 s each on 16 vCPUs (AMD EPYC, Intel Xeon)."]}